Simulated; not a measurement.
{"formula": "Li2GeTeO6", "space_group": "R3", "property": "refractive index and optical absorption", "method": {"name": "r²SCAN by independent particles, moved to HSE06's gap, without excitons, local fields, phonons or spin–orbit coupling", "program": "dft", "known_error": "In our tests on 54 crystals with direct gaps over 1.2 eV, it missed the refractive index measured below the gap by 3% on average, while Abbe numbers were about a quarter too high, and absorption near the edge was often only half the measured."}, "notes": ["If p, d or f levels of Te form a band edge, spin–orbit coupling mixes them, which can brighten a weak or forbidden transition, though not one that parity forbids, and can shrink the spread between polarisations.", "Coordinates of k are in the reciprocal axes of the conventional cell.", "The remaining notes are on the crystal's structure and ground state.", "The gap in r²SCAN is typically 20 to 30% too narrow, by our tests."], "values": {"refractive_index_at_long_wavelengths": 1.81, "electronic_permittivity": 3.28, "refractive_index_at_589_nm": 1.83, "refractive_index_at_589_nm_by_polarisation": {"across c": 1.86, "along c": 1.79}, "birefringence_at_long_wavelengths": 0.066, "birefringence_at_589_nm": 0.07, "abbe_number": 50, "onset_of_direct_absorption_at_1_per_μm_eV": 5.48, "onset_above_band_gap_eV": 0.23, "onset_of_direct_absorption_at_10_per_μm_eV": 6.02, "direct_absorption_at_589_nm_per_μm": 0, "efficiency_of_an_ideal_solar_cell_0.5_μm_thick_by_direct_absorption_percent": 0.0}, "structure": {"cell": {"a": 5.011, "c": 14.324}, "sites": [["Li", "3a", 0, 0, 0], ["Li", "3a", 0, 0, 0.2652], ["Ge", "3a", 0, 0, 0.4708], ["Te", "3a", 0, 0, 0.7905], ["O", "9b", 0.0147, 0.6395, 0.0552], ["O", "9b", 0.039, 0.3397, 0.5377]], "relaxed_in": "r²SCAN", "starting_structure": "a calculated one from the Materials Project"}, "ground_state": {"method": "r²SCAN", "program": "dft", "energy_above_hull_meV_per_atom": 0, "magnetic_order": "none"}, "notes_on_the_results": {"notes": ["Every transition is moved up by 1.16 eV, which makes the least direct gap 5.46 eV, as in HSE06. The band gap in HSE06 is 5.26 eV, and without phonons nothing is absorbed between the two.", "The transition across r²SCAN's least direct gap, at a point near k = (0.04, −0.03, 0.05), is weak: its Kane energy 2|p|²/m is 0.42 eV, as a mean over polarisations (0.13 across c and 0.99 along c). The first transition at that point whose mean Kane energy is 1 eV or more lies 0.13 eV higher.", "Some polarisation reaches 1 per μm at 5.46 eV, and at 5.56 eV all of them do, a spread of 0.09 eV. By axis, it is first reached at 5.56 eV across c and 5.46 eV along c.", "Up to 12 eV, the mean ε₂, smoothed by 0.1 eV, has peaks of 2.1 at 6.7 eV, 1.4 at 8.7 eV, 4.1 at 10.1 eV and 7.1 at 11.0 eV.", "The onsets share the error of HSE06's gap. In our tests on crystals other than halides to which it gave 4 to 6 eV, HSE06 missed 14 measured band gaps by 0.4 eV on average, nearly always too narrow, and 28 edges of absorption by as much, either way."]}, "run_times": {"this_property": ["HSE06 single point with band energies (10 atoms, 4×4×4 k-mesh, bands at 2 k-points): 9 s on 16 vCPUs (Intel Xeon 6975P-C).", "r²SCAN single point with independent-particle optics (10 atoms, 196 k-points, 62 bands, k·p interpolation between the k-points): 42 s on 4 vCPUs (Intel Xeon).", "r²SCAN single point with independent-particle optics (10 atoms, 196 k-points, 1 k-point for the optics, 17 empty bands): 22 s on 4 vCPUs (Intel Xeon).", "Together these used 6.7 vCPU-minutes."]}}